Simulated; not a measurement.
{"formula": "Mg3(PO4)2·8H2O", "space_group": "C2/m", "property": "relaxed structure and formation energy", "method": {"name": "r²SCAN+rVV10", "program": "dft", "known_error": "On layered crystals in our tests, it missed measured formation enthalpies by 0.08 eV per atom and volumes by 1.9% on average. Its competing phases and elements may have used one too. Put on one zero, their energies agreed within 0.13 meV per atom in nine of ten, but about one magnetic run in fifty ended in another state."}, "notes": ["A learned potential took the relaxation's first steps, and DFT finished it. No distortion of lower symmetry was looked for, except any that an order of spins or orbitals brings, so the crystal may be unstable against one.", "The hull is built from a list of measured and predicted phases of these elements, in the same method. Most of those were relaxed by a learned potential and then loosely by DFT, which in a few left the potential's cell as it was.", "The formation energy leaves out zero-point energy, which matters with so much hydrogen.", "A label such as Mg1 counts that element's sites, in the structure's order.", "The formation energy is relative to hcp Mg, H₂ molecules, black P (measured enthalpies usually start from red P or else from white P, which lies higher) and O₂ molecules.", "The gap in r²SCAN+rVV10 is typically 20 to 30% too narrow, by our tests."], "values": {"formation_energy_eV_per_atom": -1.732, "energy_above_hull_meV_per_atom": 0, "cohesive_energy_eV_per_atom": 4.31, "band_gap_eV": 5.82, "gap_is_direct": true, "least_direct_gap_eV": 5.82, "density_g_per_cm3": 2.33, "volume_Å3_per_atom": 7.83, "magnetic_order": "none", "dimensions_of_bonding": 2, "is_polar": false, "nearest_neighbours_Å": {"H–O": 0.98, "P–O": 1.54, "Mg–O": 2.01}, "neighbours": {"Mg1 and Mg2": "6 O at 2.01 to 2.11 Å [MgO₆ octahedron, angles 86 to 95°]", "H1, H3 and H4": "1 O at 0.98 to 0.99 Å, facing 1 O at 1.76 to 1.86 Å (O–H···O 156 to 166°)", "H2": "1 O at 0.99 Å, facing 1 O at 1.70 Å (O–H···O 166°)", "P": "4 O (3 at 1.54 and 1 at 1.56 Å)", "O1 and O5": "1 P at 1.54 to 1.56 Å and 1 Mg at 2.01 to 2.10 Å", "O2": "1 P at 1.54 Å and 2 Mg at 2.06 Å", "O3 and O4": "2 H at 0.98 to 0.99 Å (105 to 108° apart) and 1 Mg at 2.06 to 2.11 Å"}, "shortest_distances_of_other_pairs_Å": {"Mg–Mg": 2.93}, "lowest_mixture_of_other_formulas": [{"formula": "Mg3(PO4)2·4H2O", "space_group": "P2_1/c", "share_of_atoms": 0.525, "formation_energy_eV_per_atom": -2.04, "structure_is_by_analogy": true}, {"formula": "Mg3(PO4)2·22H2O", "space_group": "P-1", "share_of_atoms": 0.474, "formation_energy_eV_per_atom": -1.377, "structure_is_from": "the Materials Project"}], "energy_above_that_mixture_meV_per_atom": -7}, "measured": ["Measured: density 2.195 g/cm³ (bobierrite)."], "structure": {"cell": {"a": 9.964, "b": 13.008, "c": 4.628, "beta": 104.97}, "sites": [["Mg", "2a", 0, 0, 0], ["Mg", "4g", 0, 0.3874, 0], ["H", "8j", 0.0381, 0.2152, 0.2825], ["H", "8j", 0.1261, 0.0824, 0.6376], ["H", "8j", 0.1289, 0.3009, 0.4863], ["H", "8j", 0.1895, 0.1285, 0.9572], ["P", "4i", 0.3143, 0, 0.3849], ["O", "4i", 0.1566, 0, 0.3759], ["O", "4i", 0.3961, 0, 0.7155], ["O", "8j", 0.1005, 0.273, 0.2821], ["O", "8j", 0.0998, 0.115, 0.8089], ["O", "8j", 0.1557, 0.4012, 0.7716]], "relaxed_in": "r²SCAN+rVV10", "before_relaxation": {"source": "a calculated one from the Materials Project", "space_group": "C2/m", "cell": {"a": 10.166, "b": 13.434, "c": 4.694, "beta": 105.39}, "sites": [["Mg", "2a", 0, 0, 0], ["Mg", "4g", 0, 0.3895, 0], ["H", "8j", 0.0398, 0.2191, 0.2878], ["H", "8j", 0.125, 0.0809, 0.6404], ["H", "8j", 0.1267, 0.3061, 0.489], ["H", "8j", 0.1895, 0.1239, 0.9608], ["P", "4i", 0.3135, 0, 0.3861], ["O", "4i", 0.1579, 0, 0.381], ["O", "4i", 0.3976, 0, 0.7141], ["O", "8j", 0.0973, 0.278, 0.2856], ["O", "8j", 0.0996, 0.113, 0.8112], ["O", "8j", 0.158, 0.4034, 0.7717]]}}, "notes_on_the_results": {"notes": ["Through its 6 O, Mg1 shares corners with 2 P. Through its 6 O, Mg2 shares an edge with 1 Mg, and corners with 4 P. Through its 4 O, P shares corners with 5 Mg.", "The strongest bonds, judged by their lengths, form layers, and the shortest contact between those is H–O at 1.86 Å. Between atoms other than H it is O–O at 2.82 Å.", "Another structure of this formula, one from the Materials Project in space group C2/c, lies 2 meV per atom above the crystal, which counts as a tie, and its volume is about 5% larger.", "The relaxed crystal is itself among the listed phases, one from the Materials Project, and the Materials Project or the COD lists a sample in its space group.", "No moments survive from a start with parallel spins.", "The band gap is direct, at Γ."]}, "run_times": {"relaxation_and_ground_state": ["The learned potential PET-MAD, first guess at the structure, which DFT may not use (37 atoms): 21 s on 4 vCPUs (AMD EPYC).", "r²SCAN+rVV10 single point (37 atoms, 36 k-points, spin-polarised): 9 s on 16 vCPUs (AMD EPYC).", "r²SCAN+rVV10 relaxation, 2 runs (37 atoms): 12 s (36 k-points, 9 steps) and 12 s (144 k-points, 2 steps) on 16 vCPUs (AMD EPYC).", "r²SCAN+rVV10 single point with band energies, 2 runs (37 atoms, 36 k-points): 7 s (bands at 5 k-points) and 14 s (bands at 91 k-points) on 16 vCPUs (AMD EPYC).", "Together these used 16 vCPU-minutes."]}}